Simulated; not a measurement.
{"formula": "Hf2N2Se", "space_group": "Immm", "property": "refractive index and optical absorption", "method": {"name": "r²SCAN by independent particles, moved to HSE06's gap, without excitons, local fields, phonons or spin–orbit coupling", "program": "dft", "known_error": "In our tests on 54 crystals with direct gaps over 1.2 eV, it missed the refractive index measured below the gap by 3% on average, while Abbe numbers were about a quarter too high, and absorption near the edge was often only half the measured."}, "notes": ["The onsets share the error of HSE06's gap. In our tests on 150 semiconductors to which it gave 1 to 4 eV, HSE06 missed the measured gap by 0.3 eV on average, and was up to about 1 eV too narrow in ionic ones.", "The remaining notes are on the crystal's structure and ground state.", "The gap in r²SCAN is typically 20 to 30% too narrow, by our tests."], "caution": "The crystal's structure or ground state is in some doubt; see the notes after the results.", "values": {"refractive_index_at_long_wavelengths": 2.66, "electronic_permittivity": 7.07, "refractive_index_at_589_nm": 2.82, "refractive_index_at_589_nm_by_polarisation": {"along a": 3.11, "along b": 2.68, "along c": 2.66}, "birefringence_at_long_wavelengths": 0.355, "birefringence_at_589_nm": 0.454, "abbe_number": 13, "onset_of_direct_absorption_at_1_per_μm_eV": 2.98, "onset_above_band_gap_eV": 0.04, "onset_of_direct_absorption_at_10_per_μm_eV": 4.0, "direct_absorption_at_589_nm_per_μm": 0, "efficiency_of_an_ideal_solar_cell_0.5_μm_thick_by_direct_absorption_percent": 4.7}, "structure": {"cell": {"a": 3.573, "b": 4.117, "c": 11.883}, "sites": [["Hf", "4i", 0, 0, 0.1776], ["N", "4j", 0.5, 0, 0.2749], ["Se", "2b", 0, 0.5, 0.5]], "relaxed_in": "r²SCAN", "starting_structure": "a calculated one from the Alexandria database"}, "ground_state": {"method": "r²SCAN", "program": "dft", "energy_above_hull_meV_per_atom": 34, "magnetic_order": "none"}, "notes_on_the_results": {"notes": ["Every transition is moved up by 0.57 eV, which makes the least direct gap 2.94 eV, as in HSE06. That is also its band gap.", "The transition across r²SCAN's least direct gap, at Γ, is allowed: its Kane energy 2|p|²/m is 2.75 eV, as a mean over polarisations (4.5 along a, 3.7 along b and 0.00 along c). That is summed over the 2 transitions within about 0.03 eV of the lowest.", "Some polarisation reaches 1 per μm at 2.96 eV, and at 4.06 eV all of them do, a spread of 1.09 eV. By axis, it is first reached at 2.96 eV along a, 2.98 eV along b and 4.06 eV along c.", "Up to 10 eV, the mean ε₂, smoothed by 0.1 eV, has peaks of 16 at 4.8 eV and 7.2 at 8.8 eV.", "Sunlight (AM1.5G) offers 2.2 mA/cm² above the band gap of 2.94 eV, of which a film 500 nm thick on a mirror, with no reflection at its front, absorbs 1.9. With only the radiative loss of a perfect absorber with that gap, a film's efficiency would be 4.7%.", "The remaining notes are on the crystal's structure and ground state.", "The crystal lies 34 meV per atom above another structure of this formula, one built by analogy with a form of Zr₂N₂Se, in space group P6_3/mmc."]}, "run_times": {"this_property": ["HSE06 single point with band energies (5 atoms, 144 k-points, bands at 2 k-points): 11 s on 16 vCPUs (AMD EPYC).", "r²SCAN single point with independent-particle optics (5 atoms, 200 k-points, 100-point k-mesh for the optics, 68 bands, k·p interpolation between the k-points): 59 s on 4 vCPUs (AMD EPYC).", "r²SCAN single point with independent-particle optics (5 atoms, 200 k-points, 1 k-point for the optics, 19 empty bands): 11 s on 4 vCPUs (AMD EPYC).", "Together these used 7.6 vCPU-minutes."]}}